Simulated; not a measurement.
{"formula": "V5IrPt4", "space_group": "P4/mmm", "property": "magnetocrystalline anisotropy and orbital moments", "method": {"name": "r²SCAN with spin–orbit coupling, in the projected form, by second variation, summed by tetrahedra", "program": "dft", "known_error": "On 20 ferromagnetic metals in our tests, given their measured structures and orders, it had the measured easy direction for 16 and the anisotropy constant within a factor of two for 10, but another order can reverse its sign. r²SCAN has no unique form for spins that can tilt. On 60 random magnets with small cells, in the DFT code but with smearing, older PAW data and coarser k-meshes, the spin–orbit part in its multicollinear form, which we trust less, differed from the projected form's by a median of 21%, and had the other sign for 6. In the projected form, second variation came within 10% of self-consistent runs for 56 of the 58 of those that had both."}, "notes": ["In the calculated order, spins are opposed in all of the V1–V1 pairs at 2.71 Å and in all of the V2–V2 pairs at 2.71 Å. An element's sites are numbered as they come in the structure. The real crystal's pattern can be another.", "The anisotropy is for 0 K, and includes the dipolar energy. We haven't tested the orbital moments against measurements.", "The remaining notes are on the crystal's structure and ground state.", "r²SCAN can give a metal moments that are too large, or that the real one lacks, and can choose the wrong order."], "caution": "Some of these results are doubtful; see the notes after them.", "values": {"anisotropy_constant_MJ_per_m3": 0.18, "anisotropy_energy_meV_per_magnetic_atom": 0.032, "easy_axis": "c", "direction_is_clear_of_the_k_point_error": true, "orbital_moments_μB": {"spins along c": {"V1": -0.004, "V2": -0.001, "V3": 0.006}, "spins along a": {"V1": 0.01, "V2": 0.01, "V3": 0.003}}}, "structure": {"cell": {"a": 2.712, "c": 19.181}, "sites": [["V", "1a", 0, 0, 0], ["V", "2g", 0, 0, 0.2019], ["V", "2g", 0, 0, 0.4047], ["Ir", "1d", 0.5, 0.5, 0.5], ["Pt", "2h", 0.5, 0.5, 0.1012], ["Pt", "2h", 0.5, 0.5, 0.302]], "relaxed_in": "r²SCAN", "starting_structure": "a calculated one from the Alexandria database"}, "ground_state": {"method": "r²SCAN", "program": "dft", "energy_above_hull_meV_per_atom": 41, "magnetic_order": "antiferromagnetic", "kind_of_order_is_decided_in_this_method": false}, "notes_on_the_results": {"notes": ["Spin–orbit coupling is added to the collinear state by second variation. In r²SCAN the spin moments within atomic spheres are V1 ±1.14, V2 ±1.06, V3 ±0.78 μB.", "The easy axis is c. Spins at right angles to it, along a, cost 0.0320 meV per magnetic atom more, so K = 0.182 MJ/m³, to within about 0.053 from the k-points and how they are summed.", "In meV per magnetic atom, the energy along a less that along c is made of +0.0065 from spin–orbit coupling in second variation with smearing, +0.0187 from removing the smearing and +0.0068 from the dipolar fields between the atoms (without a sample's shape). Half the change in each element's spin–orbit energy is V +0.0563, Ir +0.0551, Pt −0.1659. That splits what two elements cause together equally between them, and would add up to the first part if second order were exact. Here the shares add up to −0.0545, which is far from it, so they are at best a rough guide to which element causes the anisotropy.", "Orbital moments are means over a site's atoms, projected on orthogonalised (Löwdin) atomic orbitals, in second variation, and positive where parallel to the atom's spin.", "The elements' parts nearly cancel, so second variation may be far off a self-consistent result.", "The dipolar part is summed over the spin density of the run without spin–orbit coupling. It leaves out each atom's field on itself, taking an atom to be all the points that lie nearest to it. With touching spheres as the atoms, it would be +0.0069 meV per magnetic atom, in place of +0.0068.", "In its projected form, r²SCAN sees the spin density only along the direction that is being tested, so a tilt of the spins away from that direction has no exchange field.", "By the DFT code's own check, second variation's spin–orbit part may be off even in sign, through terms of higher order in the coupling or too coarse a k-mesh.", "The finest k-mesh has 4,374 points. The directions' energies are summed on it by tetrahedra, which have no smearing but converge more slowly with the k-mesh. The density, the spin and orbital moments and the elements' shares have a Gaussian smearing of 0.1 eV. The PAW data and the cutoff, of 627 eV, are the defaults of the DFT code."]}, "run_times": {"this_property": ["r²SCAN single point (20 atoms, 162 k-points, spin-polarised): 2.8 min on 8 vCPUs (Intel Xeon).", "NumPy and SciPy, dipolar sum over the spin density: 13 s on 8 vCPUs (Intel Xeon).", "r²SCAN single point with force-theorem magnetic anisotropy, continued from the converged state, 3 runs (20 atoms, 162 k-points, spin-polarised): from 2.2 min to 18 min (4,374-point k-mesh for the non-self-consistent bands) on 8 vCPUs (Intel Xeon), summing to 28 min.", "Together these used 4.1 vCPU-hours."]}}